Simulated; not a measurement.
{"formula": "Ta3Si", "space_group": "P4_2/n", "property": "phonon-limited electrical resistivity", "method": {"name": "Harmonic phonons and their coupling to the electrons by linear response in PBEsol, without spin–orbit coupling, and then the Boltzmann equation, whose result our own script scales to the converged plasma energy", "program": "dft", "known_error": "In our tests on 16 compounds, which were without spin–orbit coupling, it gave 0.45 to 1.6 times the measured resistivities, and typically 0.75 times."}, "notes": ["The mesh of phonons stands for a supercell 14 Å wide. The electrons' smearing of 0.4 eV, with which the phonons were calculated, can hide a weak charge-density wave. For the sums over the Fermi surface, the phonons and their coupling were interpolated onto a much denser mesh.", "The resistivity that is given without an axis is the inverse of the conductivity's mean over directions, the mean free path is a mean too, and the plasma energy a root mean square.", "The mean free path isn't scaled to the converged plasma energy, and its convergence with the mesh for the Fermi surface wasn't checked. With an eighth of the points on the mesh for the Fermi surface, the resistivity comes out within 1%, and the wire's differs by under 1%. The full mesh's density of states is within 3% of the converged one. The phonons' own mesh wasn't refined. At q = (0.5, 0, 0), q = (0.5, 0, 0.5), q = (0.5, 0.5, 0) and q = (0.5, 0.5, 0.5) in the reciprocal axes of the cell that is given, where a distortion would double the primitive cell, the phonons are merely interpolated, so an instability there could be missed.", "Spin–orbit coupling is left out, which may matter with Ta.", "In our tests on 19 superconductors, which were without spin–orbit coupling, λ in PBEsol missed the value inferred from experiment by a factor of 1.4 on average.", "It's in PBEsol since the DFT code's linear response in r²SCAN, as we've set it up, could have outlasted the time that we give a run."], "caution": "Some of these results are doubtful; see the notes after them.", "structure": {"origin_choice": 2, "cell": {"a": 10.168, "c": 5.194}, "sites": [["Ta", "8g", 0.0364, 0.563, 0.2357], ["Ta", "8g", 0.104, 0.2312, 0.0244], ["Ta", "8g", 0.1495, 0.6641, 0.7188], ["Si", "8g", 0.045, 0.2194, 0.5308]], "relaxed_in": "r²SCAN", "starting_structure": "a calculated one from the Materials Project"}, "values": {"resistivity_300K_microohm_cm": 130, "resistivity_by_axis_300K_microohm_cm": {"a": 140, "c": 120}, "resistivity_rise_300K_percent_per_K": 0.36, "resistivity_77K_microohm_cm": 23, "resistivity_of_8nm_wire_along_best_of_three_axes_300K_microohm_cm": 150, "current_weighted_mean_free_path_300K_nm": 2.6, "drude_lifetime_300K_fs": 12, "electronic_thermal_conductivity_by_wiedemann_franz_300K_W_per_m_K": 5.5, "plasma_energy_eV": 1.7, "plasma_energy_by_axis_eV": {"a": 1.7, "c": 1.8}, "root_mean_square_fermi_speed_1e6_m_per_s": 0.18, "states_of_both_spins_at_fermi_level_per_eV_per_atom": 0.55, "electron_phonon_coupling_lambda": 0.35, "transport_electron_phonon_coupling": 0.37, "phonon_energy_below_which_half_of_the_transport_coupling_lies_meV": 14, "phonon_energy_below_which_half_of_the_resistivity_at_77K_lies_meV": 13}, "ground_state": {"method": "r²SCAN", "program": "dft", "energy_above_hull_meV_per_atom": 0, "magnetic_order": "none"}, "notes_on_the_results": {"notes": ["The values aren't for the structure given, but for the one to which it relaxes again in PBEsol, where its volume is 1.5% smaller.", "In μΩ cm, the resistivity is 1207 times the transport coupling, λ_tr, over the square of the plasma energy in eV, times 0.96 for how fully 300 K excites the phonons, and times 0.95 for the rest: the current favours the states that scatter least, and the bands change within kT of the Fermi level. The rise with temperature and the value at 77 K are by Ziman's formula, which at 77 K lay 10 to 80% above the full Boltzmann equation in our tests.", "The mean free path is so short that a real crystal's resistivity would begin to saturate, below the value given. The wire is a square one along c, the best of three directions at right angles, whose walls scatter every electron diffusely. Wires in other directions may differ: in our two tests on cubic metals, they gave up to 7% more in NiAl, and about twice as much in ReO₃.", "The remaining notes are on the crystal's structure and ground state.", "Learned potentials relaxed some other structures of this formula and put them higher, and DFT didn't calculate them, so one may still be lower."]}, "run_times": {"this_property": ["PBEsol single point (32 atoms, 24 k-points): 15 s on 4 vCPUs (Intel Xeon).", "PBEsol single point (32 atoms, 160 k-points): 24 s on 16 vCPUs (Intel Xeon).", "PBEsol relaxation (32 atoms, 72 k-points, 7 steps): 10 s on 16 vCPUs (AMD EPYC).", "PBEsol DFPT electron–phonon coupling with its ground state, Boltzmann resistivity and Eliashberg equations (32 atoms, 32 k-points, 4-point q-mesh, 864-point fine k- and q-mesh): 2.1 h on 60 vCPUs (AMD EPYC).", "Together these used 125 vCPU-hours."]}}